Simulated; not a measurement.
{"formula": "BaSr3Zr4O12", "space_group": "Pm", "property": "surface energy and band edges", "of": {"face": "(1 0 1)", "terminations": ["2 Sr, with BaO4 at 0.10 Å beneath it as cut", "O, with O at 0.12 Å and 2 O at 0.22 Å beneath it as cut"]}, "method": {"name": "r²SCAN on a slab", "program": "dft"}, "notes": ["The slab's two sides differ, so its energy and stress are their means, and any pair of numbers is in the order of the terminations.", "The slab is bare and stoichiometric. A learned potential (PET-OMat) chose its cut.", "The remaining notes are on the crystal's structure and ground state.", "The gap in r²SCAN is typically 20 to 30% too narrow, by our tests."], "caution": "Some of these results are doubtful; see the notes after them.", "values": {"mean_surface_energy_J_per_m2": null, "ionisation_energy_eV": null, "electron_affinity_eV": null}, "structure": {"cell": {"a": 5.845, "b": 8.259, "c": 5.862, "beta": 90.18}, "sites": [["Ba", "1a", 0.0002, 0, 0.0014], ["Sr", "1a", 0.4896, 0, 0.4873], ["Sr", "1b", 0.4981, 0.5, 0.5337], ["Sr", "1b", 0.9905, 0.5, 0.0411], ["Zr", "2c", 0.4952, 0.2531, 0.0117], ["Zr", "2c", 0.9963, 0.2524, 0.5154], ["O", "1a", 0.5437, 0, 0.0366], ["O", "1a", 0.9279, 0, 0.5099], ["O", "1b", 0.064, 0.5, 0.5087], ["O", "1b", 0.4231, 0.5, 0.9853], ["O", "2c", 0.2226, 0.2294, 0.2386], ["O", "2c", 0.2803, 0.2126, 0.7285], ["O", "2c", 0.7212, 0.2909, 0.2878], ["O", "2c", 0.7764, 0.2862, 0.7926]], "relaxed_in": "r²SCAN", "starting_structure": "a calculated one from the Materials Project", "slab": {"atoms": 100, "thickness_A": 20.7, "surface_cell": {"a": 8.26, "b": 8.29, "gamma": 90.0}}}, "ground_state": {"method": "r²SCAN", "program": "dft", "energy_above_hull_meV_per_atom": 9, "magnetic_order": "none"}, "notes_on_the_results": {"notes": ["As cut, the slab has an electric field inside, from a polar cut or from charge that passes between its sides, and it wasn't relaxed. Another termination of this face needn't have one. Such a field tilts a slab's levels, and makes its energy depend on its thickness. So its figures are unreliable, and none is given as a value.", "The cut breaks 11.7 Sr–O (2.55 to 2.86 Å), 5.8 Ba–O (2.68 to 3.18 Å) and 5.8 Zr–O (2.11 Å) bonds per nm², besides 2.9 Sr–O (3.23 to 3.31 Å) contacts, for the two new faces together."], "on_the_method": {"known_error": "None applies, since it gives no value."}}, "run_times": {"this_property": ["The learned potential PET-OMat, first guess at the structure, which DFT may not use (20 atoms): 9 s on 4 vCPUs (Intel Xeon).", "The learned potential PET-OMat, screening and relaxations of candidate slabs, 5 runs (at most 128 atoms): from 1.9 min (1 face) to 11 min (13 faces) on 16 vCPUs, summing to 20 min.", "r²SCAN single point, 4 runs (16 k-points, cell with vacuum): from 26 s (40 atoms) to 44 s (60 atoms) on 16 vCPUs (AMD EPYC), summing to 2.4 min.", "r²SCAN single point, 9 runs: from 15 s (20 atoms, 54 k-points) to 8.2 min (100 atoms, 9 k-points, cell with vacuum) on 4 vCPUs, summing to 19 min.", "r²SCAN relaxation in a fixed cell (40 atoms, 9 k-points, cell with vacuum, 6 steps): 68 s on 4 vCPUs (AMD EPYC 9R45).", "r²SCAN relaxation in a fixed cell, 2 runs (9 k-points, cell with vacuum): 35 s (60 atoms, 8 steps) and 46 s (40 atoms, 10 steps) on 16 vCPUs (AMD EPYC).", "r²SCAN single point with band energies, 2 runs (60 atoms, 16 k-points, bands at 38 k-points, cell with vacuum): 95 s to 1.8 min each on 16 vCPUs.", "r²SCAN single point with band energies (20 atoms, 24 k-points, bands at 1 k-point): 11 s on 4 vCPUs (AMD EPYC).", "HSE06 single point with band energies (20 atoms, 24 k-points, bands at 2 k-points): 47 s on 16 vCPUs (Intel Xeon).", "r²SCAN single point, 7 runs (cell with vacuum): from 18 s (40 atoms, 9 k-points) to 36 s (60 atoms, 12 k-points) on 16 vCPUs, summing to 3.2 min.", "r²SCAN single point (20 atoms, 60 k-points): 20 s on 4 vCPUs (AMD EPYC).", "HSE06 single point, 2 runs (40 atoms, 9 k-points, cell with vacuum): 52 to 56 s each on 16 vCPUs.", "r²SCAN relaxation in a fixed cell (60 atoms, 9 k-points, cell with vacuum, 8 steps): 53 s on 16 vCPUs (AMD EPYC).", "r²SCAN single point with band energies (20 atoms, 24 k-points, bands at 1 k-point): 10 s on 4 vCPUs (Intel Xeon 6975P-C).", "Together these used 10 vCPU-hours.", "These runs were for 10 cuts of its faces together."]}}